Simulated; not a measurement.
{"formula": "TeO2", "space_group": "P-1", "property": "refractive index and optical absorption", "method": {"name": "r²SCAN by independent particles, moved to HSE06's gap, without excitons, local fields, phonons or spin–orbit coupling", "program": "dft", "known_error": "In our tests on 54 crystals with direct gaps over 1.2 eV, it missed the refractive index measured below the gap by 3% on average, while Abbe numbers were about a quarter too high, and absorption near the edge was often only half the measured."}, "notes": ["Local fields would lower the index and the absorption most for light polarised perpendicular to its layers. In our tests on four layered semiconductors, that index less the one within the layers was 0.2 to 0.6 too high, so a large birefringence may be half the real one, and a small one many times too small or of the wrong sign. If p, d or f levels of Te form a band edge, spin–orbit coupling mixes them, which can brighten a weak or forbidden transition, though not one that parity forbids, and can shrink the spread between polarisations.", "The onsets share the error of HSE06's gap. In our tests on 150 semiconductors to which it gave 1 to 4 eV, HSE06 missed the measured gap by 0.3 eV on average, and was up to about 1 eV too narrow in ionic ones.", "Coordinates of k are in the reciprocal axes of the conventional cell.", "The remaining notes are on the crystal's structure and ground state.", "The gap in r²SCAN is typically 20 to 30% too narrow, by our tests."], "caution": "The crystal's structure or ground state is in some doubt; see the notes after the results.", "values": {"refractive_index_at_long_wavelengths": 2.16, "electronic_permittivity": 4.64, "refractive_index_at_589_nm": 2.24, "refractive_index_at_589_nm_by_polarisation": {"at 25° from a": 2.05, "at 25° from b": 2.3, "at 54° from c": 2.34}, "birefringence_at_long_wavelengths": 0.246, "birefringence_at_589_nm": 0.291, "abbe_number": 19, "onset_of_direct_absorption_at_1_per_μm_eV": 3.94, "onset_above_band_gap_eV": 0.13, "onset_of_direct_absorption_at_10_per_μm_eV": 4.27, "direct_absorption_at_589_nm_per_μm": 0, "efficiency_of_an_ideal_solar_cell_0.5_μm_thick_by_direct_absorption_percent": 0.1}, "measured": ["Measured on TeO2 (alpha, tetragonal paratellurite, P41212): electronic permittivity 5.38 (single crystal, along c, 300 K, FT-IR reflectance).", "Measured on TeO2 (P41212): refractive index 2.27 (at 633 nm).", "Measured on TeO2 (P41212): refractive index 2.35.", "Measured on TeO2 (phase not stated): refractive index 2.35 (visible).", "Measured on TeO2 (tellurite, Pbca): size of the birefringence 0.35 (single crystal, at 671 nm)."], "structure": {"cell": {"a": 5.794, "b": 7.071, "c": 7.866, "alpha": 73.79, "beta": 93.96, "gamma": 69.18}, "sites": [["Te", "2i", 0.0424, 0.4615, 0.2504], ["Te", "2i", 0.2472, 0.8218, 0.9763], ["Te", "2i", 0.3876, 0.8699, 0.4121], ["O", "2i", -0.0259, 0.8538, 0.1124], ["O", "2i", 0.0949, 0.1718, 0.2648], ["O", "2i", 0.2548, 0.497, 0.0793], ["O", "2i", 0.282, 0.4056, 0.4534], ["O", "2i", 0.3924, 0.9833, 0.6323], ["O", "2i", 0.4647, 0.8177, 0.1709]], "relaxed_in": "r²SCAN", "starting_structure": "a calculated one from the Open Quantum Materials Database"}, "ground_state": {"method": "r²SCAN", "program": "dft", "energy_above_hull_meV_per_atom": 27, "magnetic_order": "none"}, "notes_on_the_results": {"notes": ["Every transition is moved up by 0.70 eV, which makes the least direct gap 3.88 eV, as in HSE06. The band gap in HSE06 is 3.81 eV, and without phonons nothing is absorbed between the two.", "The transition across r²SCAN's least direct gap, at the zone-boundary point k = (0.5, 0.5, 0.5), is forbidden or nearly so: its Kane energy 2|p|²/m is under 0.01 eV. The first transition at that point whose mean Kane energy is 1 eV or more lies 1.08 eV higher.", "Some polarisation reaches 1 per μm at 3.93 eV, and at 4.18 eV all of them do, a spread of 0.25 eV. The first polarisation lies at 50° from b and the last at 11° from a, 87° apart.", "Up to 11 eV, the mean ε₂, smoothed, has a peak of 6.2 at 6.9 eV.", "Spin–orbit coupling, which is left out, narrows the band gap by 0.05 eV, but hardly changes the least direct one.", "The remaining notes are on the crystal's structure and ground state.", "The crystal's relaxation moved far from the starting structure.", "The crystal lies 27 meV per atom above another structure of this formula, a measured one (COD 1520934) in space group P2_12_12_1, whose strongest bonds, judged by their lengths, form a three-dimensional network.", "Another structure of this formula, a measured one (COD 1530871) in space group P4_32_12, whose strongest bonds, judged by their lengths, form a three-dimensional network, lies 26 meV per atom below the crystal."]}, "run_times": {"this_property": ["HSE06 single point with band energies (18 atoms, 24 k-points, bands at 10 k-points): 33 s on 16 vCPUs (AMD EPYC).", "r²SCAN single point with independent-particle optics, 2 runs (18 atoms, 60 k-points): 13 s (1 k-point for the optics, 30 empty bands) and 6.8 min (59 empty bands) on 16 vCPUs (AMD EPYC).", "Together these used 2.0 vCPU-hours."]}}